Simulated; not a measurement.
{"series": "A molecule breaks one of a surface atom's bonds (the etchant: HF; the proton's relay: H₂O; the surface: α-cristobalite SiO₂(101) with 4.9 single silanols per nm²; the site: 1; the atom's end groups at first: F; the reacting element: Ti; the kind of bond: one to the solid; the earlier steps' gas: HF)", "what_changes": "the number of earlier steps on that atom", "about": "These values are gathered from the members' own records, and the series may have further members that aren't given here. A pair of members is compared in the methods that have both. The methods disagree on it if two put it in opposite orders, each by more than any stated margin, and it's otherwise too close to tell if one is within that margin. Signs are counted likewise. A percentage is null where the mean size is within the margin. Agreement between methods doesn't show that they're right.", "quantities": [{"quantity": "the barrier from the lowest earlier minimum on the surface to the saddle, in eV", "methods_and_checks": ["Plane-wave PAW DFT on slabs in VASP 6.6.1, with no zero-point terms. A learned potential proposed the structures, r²SCAN+rVV10 converged them, and any other method is a single point on those. Where 17 saddles from the same search were set against experiments, mostly for small molecules on silicon and metals, r²SCAN+rVV10's energy from the gas was off by 0.38 eV on average (70% of their mean size), and too low in 16. Against seven measured activation energies of eliminations from silanes, halodisilanes and germanes in the gas, r²SCAN+rVV10 with zero-point terms was off by 0.18 eV on average (8%), and missed our mark on the changes between like reactions (0.28 eV off, or about 100% of their mean size). On those molecules ωB97M-V (7%) and CCSD(T) (5%) met our marks. The highest step of one atom's removal didn't predict the measured activation energies of eight whole etches of Si and SiO₂, and missed our mark. Three of those, all by halogens or their atoms, had a stage for which no path to a stable product was found, and the other five were off by 0.8 eV on average (about 80%). These checks, and any counts of repeated searches, are from calculations in our DFT code, another code. The quickest 26 of 28 steps that were searched afresh in both codes had the same sort of outcome, though in one a search found only a part of the path. Their r²SCAN+rVV10 barriers and other energies differed by a mean 0.018 eV (under 2%), and by at most 0.05 eV but for two reaction energies (0.13 and 0.28 eV), whose searches probably found different products. The other 2 weren't compared. RPBE has no dispersion term, so can put a state that dispersion binds, as it does a large adsorbed molecule, far too high. The methods' agreement is therefore also counted without it. A value “on a cluster” is a hybrid's on the slab, corrected to the named method on a cluster that is cut from it, and so isn't independent of that hybrid's."], "members": [{"member": "0, (*O)₃TiF, bond to *O (a back bond)", "note": "The bond may stay as a dative one, so this is an addition across it.", "r²SCAN+rVV10": 0.2, "CCSD(T) on a cluster": 0.28, "HSE06-D3(BJ)": 0.25, "rev-vdW-DF2": 0.19, "RPBE": 0.26, "ωB97M-V on a cluster": 0.26}, {"member": "1, (*O)₂TiF₂, bond to *O (a back bond)", "note": "Its path passes a lower adduct in which the bond stays as a dative one (intermediate 1, 0.31 eV below the product in r²SCAN+rVV10 with the relay still bound, and perhaps far less without it), and like steps that are written as additions stop at that adduct.", "r²SCAN+rVV10": 0.66, "HSE06-D3(BJ)": 0.65, "rev-vdW-DF2": 0.65, "RPBE": 0.44, "ωB97M-V on a cluster": 0.59}, {"member": "2, (*O)TiF₃, bond to *O (a back bond)", "note": "Its own record lists a doubt. Its path starts after some of the surface's atoms have changed their bonds, whose barrier wasn't calculated.", "r²SCAN+rVV10": 0.66, "HSE06-D3(BJ)": 0.78, "rev-vdW-DF2": 0.73, "RPBE": 1.24, "ωB97M-V on a cluster": 0.74}], "agreement": {"margin": 0.03, "all methods but CCSD(T) on a cluster and RPBE and ωB97M-V on a cluster": {"on_each_member's_sign": {"agree": 3, "disagree": 0}, "on_each_pair's_order": {"agree": 2, "disagree": 0, "too_close_to_tell": 1}}, "all methods": {"on_each_member's_sign": {"agree": 3, "disagree": 0}, "on_each_pair's_order": {"agree": 2, "disagree": 0, "too_close_to_tell": 1}}, "HSE06-D3(BJ) against r²SCAN+rVV10": {"on_each_member's_sign": {"agree": 3, "disagree": 0}, "on_each_pair's_order": {"agree": 2, "disagree": 0, "too_close_to_tell": 1}, "mean_difference": 0.0533, "mean_absolute_difference_as_percent_of_the_mean_size": 11.8, "mean_absolute_difference_in_changes_between_members_as_percent_of_their_mean_size": 28.3}, "rev-vdW-DF2 against r²SCAN+rVV10": {"on_each_member's_sign": {"agree": 3, "disagree": 0}, "on_each_pair's_order": {"agree": 2, "disagree": 0, "too_close_to_tell": 1}, "mean_difference": 0.0167, "mean_absolute_difference_as_percent_of_the_mean_size": 5.9, "mean_absolute_difference_in_changes_between_members_as_percent_of_their_mean_size": 17.4}, "RPBE against r²SCAN+rVV10": {"on_each_member's_sign": {"agree": 3, "disagree": 0}, "on_each_pair's_order": {"agree": 2, "disagree": 0, "too_close_to_tell": 1}, "mean_difference": 0.14, "mean_absolute_difference_as_percent_of_the_mean_size": 56.6, "mean_absolute_difference_in_changes_between_members_as_percent_of_their_mean_size": 173.9}, "ωB97M-V on a cluster against r²SCAN+rVV10": {"on_each_member's_sign": {"agree": 3, "disagree": 0}, "on_each_pair's_order": {"agree": 2, "disagree": 0, "too_close_to_tell": 1}, "mean_difference": 0.0233, "mean_absolute_difference_as_percent_of_the_mean_size": 13.8, "mean_absolute_difference_in_changes_between_members_as_percent_of_their_mean_size": 32.6}}}, {"quantity": "the largest rise on the whole way from the reactants to the products, any desorption included, in eV", "methods_and_checks": ["Plane-wave PAW DFT on slabs in VASP 6.6.1, with no zero-point terms. A learned potential proposed the structures, r²SCAN+rVV10 converged them, and any other method is a single point on those. Where 17 saddles from the same search were set against experiments, mostly for small molecules on silicon and metals, r²SCAN+rVV10's energy from the gas was off by 0.38 eV on average (70% of their mean size), and too low in 16. Against seven measured activation energies of eliminations from silanes, halodisilanes and germanes in the gas, r²SCAN+rVV10 with zero-point terms was off by 0.18 eV on average (8%), and missed our mark on the changes between like reactions (0.28 eV off, or about 100% of their mean size). On those molecules ωB97M-V (7%) and CCSD(T) (5%) met our marks. The highest step of one atom's removal didn't predict the measured activation energies of eight whole etches of Si and SiO₂, and missed our mark. Three of those, all by halogens or their atoms, had a stage for which no path to a stable product was found, and the other five were off by 0.8 eV on average (about 80%). These checks, and any counts of repeated searches, are from calculations in our DFT code, another code. The quickest 26 of 28 steps that were searched afresh in both codes had the same sort of outcome, though in one a search found only a part of the path. Their r²SCAN+rVV10 barriers and other energies differed by a mean 0.018 eV (under 2%), and by at most 0.05 eV but for two reaction energies (0.13 and 0.28 eV), whose searches probably found different products. The other 2 weren't compared. RPBE has no dispersion term, so can put a state that dispersion binds, as it does a large adsorbed molecule, far too high. The methods' agreement is therefore also counted without it. A value “on a cluster” is a hybrid's on the slab, corrected to the named method on a cluster that is cut from it, and so isn't independent of that hybrid's."], "members": [{"member": "0, (*O)₃TiF, bond to *O (a back bond)", "note": "The bond may stay as a dative one, so this is an addition across it. It includes the relay's own desorption. In r²SCAN+rVV10 its surface after the step lies 0.27 eV above the lowest product found, so a better way to the gas may need up to that much less.", "r²SCAN+rVV10": 0.89, "CCSD(T) on a cluster": 0.84, "HSE06-D3(BJ)": 0.87, "rev-vdW-DF2": 0.89, "RPBE": 0.55, "ωB97M-V on a cluster": 0.82}, {"member": "1, (*O)₂TiF₂, bond to *O (a back bond)", "note": "Its path passes a lower adduct in which the bond stays as a dative one (intermediate 1, 0.31 eV below the product in r²SCAN+rVV10 with the relay still bound, and perhaps far less without it), and like steps that are written as additions stop at that adduct. It includes the relay's own desorption.", "r²SCAN+rVV10": 1.0, "HSE06-D3(BJ)": 0.91, "rev-vdW-DF2": 0.87, "RPBE": 0.44, "ωB97M-V on a cluster": 0.9}, {"member": "2, (*O)TiF₃, bond to *O (a back bond)", "note": "Its own record lists a doubt. Its path starts after some of the surface's atoms have changed their bonds, whose barrier wasn't calculated. It includes the relay's own desorption.", "r²SCAN+rVV10": 1.87, "HSE06-D3(BJ)": 1.79, "rev-vdW-DF2": 1.6, "RPBE": 1.24, "ωB97M-V on a cluster": 1.81}], "agreement": {"margin": 0.03, "all methods but CCSD(T) on a cluster and RPBE and ωB97M-V on a cluster": {"on_each_member's_sign": {"agree": 3, "disagree": 0}, "on_each_pair's_order": {"agree": 2, "disagree": 0, "too_close_to_tell": 1}}, "all methods": {"on_each_member's_sign": {"agree": 3, "disagree": 0}, "on_each_pair's_order": {"agree": 2, "disagree": 1}}, "HSE06-D3(BJ) against r²SCAN+rVV10": {"on_each_member's_sign": {"agree": 3, "disagree": 0}, "on_each_pair's_order": {"agree": 3, "disagree": 0}, "mean_difference": -0.0633, "mean_absolute_difference_as_percent_of_the_mean_size": 5.1, "mean_absolute_difference_in_changes_between_members_as_percent_of_their_mean_size": 7.1}, "rev-vdW-DF2 against r²SCAN+rVV10": {"on_each_member's_sign": {"agree": 3, "disagree": 0}, "on_each_pair's_order": {"agree": 2, "disagree": 0, "too_close_to_tell": 1}, "mean_difference": -0.133, "mean_absolute_difference_as_percent_of_the_mean_size": 10.6, "mean_absolute_difference_in_changes_between_members_as_percent_of_their_mean_size": 27.6}, "RPBE against r²SCAN+rVV10": {"on_each_member's_sign": {"agree": 3, "disagree": 0}, "on_each_pair's_order": {"agree": 2, "disagree": 1}, "mean_difference": -0.51, "mean_absolute_difference_as_percent_of_the_mean_size": 40.7, "mean_absolute_difference_in_changes_between_members_as_percent_of_their_mean_size": 29.6}, "ωB97M-V on a cluster against r²SCAN+rVV10": {"on_each_member's_sign": {"agree": 3, "disagree": 0}, "on_each_pair's_order": {"agree": 3, "disagree": 0}, "mean_difference": -0.0767, "mean_absolute_difference_as_percent_of_the_mean_size": 6.1, "mean_absolute_difference_in_changes_between_members_as_percent_of_their_mean_size": 4.1}}}, {"quantity": "the saddle's energy from the gas, in eV", "methods_and_checks": ["Plane-wave PAW DFT on slabs in VASP 6.6.1, with no zero-point terms. A learned potential proposed the structures, r²SCAN+rVV10 converged them, and any other method is a single point on those. Where 17 saddles from the same search were set against experiments, mostly for small molecules on silicon and metals, r²SCAN+rVV10's energy from the gas was off by 0.38 eV on average (70% of their mean size), and too low in 16. Against seven measured activation energies of eliminations from silanes, halodisilanes and germanes in the gas, r²SCAN+rVV10 with zero-point terms was off by 0.18 eV on average (8%), and missed our mark on the changes between like reactions (0.28 eV off, or about 100% of their mean size). On those molecules ωB97M-V (7%) and CCSD(T) (5%) met our marks. The highest step of one atom's removal didn't predict the measured activation energies of eight whole etches of Si and SiO₂, and missed our mark. Three of those, all by halogens or their atoms, had a stage for which no path to a stable product was found, and the other five were off by 0.8 eV on average (about 80%). These checks, and any counts of repeated searches, are from calculations in our DFT code, another code. The quickest 26 of 28 steps that were searched afresh in both codes had the same sort of outcome, though in one a search found only a part of the path. Their r²SCAN+rVV10 barriers and other energies differed by a mean 0.018 eV (under 2%), and by at most 0.05 eV but for two reaction energies (0.13 and 0.28 eV), whose searches probably found different products. The other 2 weren't compared. RPBE has no dispersion term, so can put a state that dispersion binds, as it does a large adsorbed molecule, far too high. The methods' agreement is therefore also counted without it. A value “on a cluster” is a hybrid's on the slab, corrected to the named method on a cluster that is cut from it, and so isn't independent of that hybrid's."], "members": [{"member": "0, (*O)₃TiF, bond to *O (a back bond)", "note": "The bond may stay as a dative one, so this is an addition across it.", "r²SCAN+rVV10": -1.43, "CCSD(T) on a cluster": -1.11, "HSE06-D3(BJ)": -1.17, "rev-vdW-DF2": -1.24, "RPBE": -0.45, "ωB97M-V on a cluster": -1.18}, {"member": "1, (*O)₂TiF₂, bond to *O (a back bond)", "note": "Its path passes a lower adduct in which the bond stays as a dative one (intermediate 1, 0.31 eV below the product in r²SCAN+rVV10 with the relay still bound, and perhaps far less without it), and like steps that are written as additions stop at that adduct.", "r²SCAN+rVV10": -0.83, "HSE06-D3(BJ)": -0.61, "rev-vdW-DF2": -0.61, "RPBE": -0.03, "ωB97M-V on a cluster": -0.68}, {"member": "2, (*O)TiF₃, bond to *O (a back bond)", "note": "Its own record lists a doubt. Its path starts after some of the surface's atoms have changed their bonds, whose barrier wasn't calculated.", "r²SCAN+rVV10": -0.85, "HSE06-D3(BJ)": -0.62, "rev-vdW-DF2": -0.67, "RPBE": 0.42, "ωB97M-V on a cluster": -0.58}], "agreement": {"margin": 0.03, "all methods but CCSD(T) on a cluster and RPBE and ωB97M-V on a cluster": {"on_each_member's_sign": {"agree": 3, "disagree": 0}, "on_each_pair's_order": {"agree": 2, "disagree": 0, "too_close_to_tell": 1}}, "all methods": {"on_each_member's_sign": {"agree": 1, "disagree": 1, "too_close_to_tell": 1}, "on_each_pair's_order": {"agree": 2, "disagree": 1}}, "HSE06-D3(BJ) against r²SCAN+rVV10": {"on_each_member's_sign": {"agree": 3, "disagree": 0}, "on_each_pair's_order": {"agree": 2, "disagree": 0, "too_close_to_tell": 1}, "mean_difference": 0.237, "mean_absolute_difference_as_percent_of_the_mean_size": 22.8, "mean_absolute_difference_in_changes_between_members_as_percent_of_their_mean_size": 6.7}, "rev-vdW-DF2 against r²SCAN+rVV10": {"on_each_member's_sign": {"agree": 3, "disagree": 0}, "on_each_pair's_order": {"agree": 2, "disagree": 0, "too_close_to_tell": 1}, "mean_difference": 0.197, "mean_absolute_difference_as_percent_of_the_mean_size": 19.0, "mean_absolute_difference_in_changes_between_members_as_percent_of_their_mean_size": 6.7}, "RPBE against r²SCAN+rVV10": {"on_each_member's_sign": {"agree": 1, "disagree": 1, "too_close_to_tell": 1}, "on_each_pair's_order": {"agree": 2, "disagree": 0, "too_close_to_tell": 1}, "mean_difference": 1.02, "mean_absolute_difference_as_percent_of_the_mean_size": 98.1, "mean_absolute_difference_in_changes_between_members_as_percent_of_their_mean_size": 78.3}, "ωB97M-V on a cluster against r²SCAN+rVV10": {"on_each_member's_sign": {"agree": 3, "disagree": 0}, "on_each_pair's_order": {"agree": 2, "disagree": 0, "too_close_to_tell": 1}, "mean_difference": 0.223, "mean_absolute_difference_as_percent_of_the_mean_size": 21.5, "mean_absolute_difference_in_changes_between_members_as_percent_of_their_mean_size": 20.0}}}, {"quantity": "the adsorption energy, in eV", "methods_and_checks": ["Plane-wave PAW DFT on slabs in VASP 6.6.1, with no zero-point terms. A learned potential proposed the structures, r²SCAN+rVV10 converged them, and any other method is a single point on those. Where 17 saddles from the same search were set against experiments, mostly for small molecules on silicon and metals, r²SCAN+rVV10's energy from the gas was off by 0.38 eV on average (70% of their mean size), and too low in 16. Against seven measured activation energies of eliminations from silanes, halodisilanes and germanes in the gas, r²SCAN+rVV10 with zero-point terms was off by 0.18 eV on average (8%), and missed our mark on the changes between like reactions (0.28 eV off, or about 100% of their mean size). On those molecules ωB97M-V (7%) and CCSD(T) (5%) met our marks. The highest step of one atom's removal didn't predict the measured activation energies of eight whole etches of Si and SiO₂, and missed our mark. Three of those, all by halogens or their atoms, had a stage for which no path to a stable product was found, and the other five were off by 0.8 eV on average (about 80%). These checks, and any counts of repeated searches, are from calculations in our DFT code, another code. The quickest 26 of 28 steps that were searched afresh in both codes had the same sort of outcome, though in one a search found only a part of the path. Their r²SCAN+rVV10 barriers and other energies differed by a mean 0.018 eV (under 2%), and by at most 0.05 eV but for two reaction energies (0.13 and 0.28 eV), whose searches probably found different products. The other 2 weren't compared. RPBE has no dispersion term, so can put a state that dispersion binds, as it does a large adsorbed molecule, far too high. The methods' agreement is therefore also counted without it. A value “on a cluster” is a hybrid's on the slab, corrected to the named method on a cluster that is cut from it, and so isn't independent of that hybrid's."], "members": [{"member": "0, (*O)₃TiF, bond to *O (a back bond)", "note": "The bond may stay as a dative one, so this is an addition across it.", "r²SCAN+rVV10": -1.62, "CCSD(T) on a cluster": -1.38, "HSE06-D3(BJ)": -1.42, "rev-vdW-DF2": -1.43, "RPBE": -0.7, "ωB97M-V on a cluster": -1.43}, {"member": "1, (*O)₂TiF₂, bond to *O (a back bond)", "note": "Its path passes a lower adduct in which the bond stays as a dative one (intermediate 1, 0.31 eV below the product in r²SCAN+rVV10 with the relay still bound, and perhaps far less without it), and like steps that are written as additions stop at that adduct.", "r²SCAN+rVV10": -1.48, "HSE06-D3(BJ)": -1.25, "rev-vdW-DF2": -1.26, "RPBE": -0.47, "ωB97M-V on a cluster": -1.27}, {"member": "2, (*O)TiF₃, bond to *O (a back bond)", "note": "Its own record lists a doubt. Its path starts after some of the surface's atoms have changed their bonds, whose barrier wasn't calculated.", "r²SCAN+rVV10": -1.51, "HSE06-D3(BJ)": -1.4, "rev-vdW-DF2": -1.4, "RPBE": -0.82, "ωB97M-V on a cluster": -1.32}], "agreement": {"margin": 0.03, "all methods but CCSD(T) on a cluster and RPBE and ωB97M-V on a cluster": {"on_each_member's_sign": {"agree": 3, "disagree": 0}, "on_each_pair's_order": {"agree": 1, "disagree": 0, "too_close_to_tell": 2}}, "all methods": {"on_each_member's_sign": {"agree": 3, "disagree": 0}, "on_each_pair's_order": {"agree": 1, "disagree": 1, "too_close_to_tell": 1}}, "HSE06-D3(BJ) against r²SCAN+rVV10": {"on_each_member's_sign": {"agree": 3, "disagree": 0}, "on_each_pair's_order": {"agree": 1, "disagree": 0, "too_close_to_tell": 2}, "mean_difference": 0.18, "mean_absolute_difference_as_percent_of_the_mean_size": 11.7, "mean_absolute_difference_in_changes_between_members_as_percent_of_their_mean_size": 85.7}, "rev-vdW-DF2 against r²SCAN+rVV10": {"on_each_member's_sign": {"agree": 3, "disagree": 0}, "on_each_pair's_order": {"agree": 1, "disagree": 0, "too_close_to_tell": 2}, "mean_difference": 0.173, "mean_absolute_difference_as_percent_of_the_mean_size": 11.3, "mean_absolute_difference_in_changes_between_members_as_percent_of_their_mean_size": 78.6}, "RPBE against r²SCAN+rVV10": {"on_each_member's_sign": {"agree": 3, "disagree": 0}, "on_each_pair's_order": {"agree": 1, "disagree": 1, "too_close_to_tell": 1}, "mean_difference": 0.873, "mean_absolute_difference_as_percent_of_the_mean_size": 56.8, "mean_absolute_difference_in_changes_between_members_as_percent_of_their_mean_size": 228.6}, "ωB97M-V on a cluster against r²SCAN+rVV10": {"on_each_member's_sign": {"agree": 3, "disagree": 0}, "on_each_pair's_order": {"agree": 2, "disagree": 0, "too_close_to_tell": 1}, "mean_difference": 0.197, "mean_absolute_difference_as_percent_of_the_mean_size": 12.8, "mean_absolute_difference_in_changes_between_members_as_percent_of_their_mean_size": 14.3}}}, {"quantity": "the reaction energy, in eV", "methods_and_checks": ["Plane-wave PAW DFT on slabs in VASP 6.6.1, with no zero-point terms. A learned potential proposed the structures, r²SCAN+rVV10 converged them, and any other method is a single point on those. Where 17 saddles from the same search were set against experiments, mostly for small molecules on silicon and metals, r²SCAN+rVV10's energy from the gas was off by 0.38 eV on average (70% of their mean size), and too low in 16. Against seven measured activation energies of eliminations from silanes, halodisilanes and germanes in the gas, r²SCAN+rVV10 with zero-point terms was off by 0.18 eV on average (8%), and missed our mark on the changes between like reactions (0.28 eV off, or about 100% of their mean size). On those molecules ωB97M-V (7%) and CCSD(T) (5%) met our marks. The highest step of one atom's removal didn't predict the measured activation energies of eight whole etches of Si and SiO₂, and missed our mark. Three of those, all by halogens or their atoms, had a stage for which no path to a stable product was found, and the other five were off by 0.8 eV on average (about 80%). These checks, and any counts of repeated searches, are from calculations in our DFT code, another code. The quickest 26 of 28 steps that were searched afresh in both codes had the same sort of outcome, though in one a search found only a part of the path. Their r²SCAN+rVV10 barriers and other energies differed by a mean 0.018 eV (under 2%), and by at most 0.05 eV but for two reaction energies (0.13 and 0.28 eV), whose searches probably found different products. The other 2 weren't compared. RPBE has no dispersion term, so can put a state that dispersion binds, as it does a large adsorbed molecule, far too high. The methods' agreement is therefore also counted without it. A value “on a cluster” is a hybrid's on the slab, corrected to the named method on a cluster that is cut from it, and so isn't independent of that hybrid's."], "members": [{"member": "0, (*O)₃TiF, bond to *O (a back bond)", "note": "The bond may stay as a dative one, so this is an addition across it. It's to the lowest product found, which is at another bond or site than the path. The path's own is -0.73 eV in r²SCAN+rVV10.", "r²SCAN+rVV10": -1.0, "HSE06-D3(BJ)": -0.81, "rev-vdW-DF2": -0.86, "RPBE": -0.5}, {"member": "1, (*O)₂TiF₂, bond to *O (a back bond)", "note": "Its path passes a lower adduct in which the bond stays as a dative one (intermediate 1, 0.31 eV below the product in r²SCAN+rVV10 with the relay still bound, and perhaps far less without it), and like steps that are written as additions stop at that adduct. It's to the lowest product found. The path's own is -0.49 eV in r²SCAN+rVV10. The lowest product also has Ti81–O98 and Ti81–O105 formed, and O57–Ti81 parted, which its energy includes.", "r²SCAN+rVV10": -0.59, "HSE06-D3(BJ)": -0.38, "rev-vdW-DF2": -0.48, "RPBE": -0.22}, {"member": "2, (*O)TiF₃, bond to *O (a back bond)", "note": "Its own record lists a doubt. Its path starts after some of the surface's atoms have changed their bonds, whose barrier wasn't calculated. It's to the lowest product found. The path's own is +0.36 eV in r²SCAN+rVV10. ", "r²SCAN+rVV10": 0.22, "HSE06-D3(BJ)": 0.22, "rev-vdW-DF2": 0.04, "RPBE": -0.6}], "agreement": {"margin": 0.03, "all methods but RPBE": {"on_each_member's_sign": {"agree": 3, "disagree": 0}, "on_each_pair's_order": {"agree": 3, "disagree": 0}}, "all methods": {"on_each_member's_sign": {"agree": 2, "disagree": 1}, "on_each_pair's_order": {"agree": 1, "disagree": 2}}, "HSE06-D3(BJ) against r²SCAN+rVV10": {"on_each_member's_sign": {"agree": 3, "disagree": 0}, "on_each_pair's_order": {"agree": 3, "disagree": 0}, "mean_difference": 0.133, "mean_absolute_difference_as_percent_of_the_mean_size": 22.1, "mean_absolute_difference_in_changes_between_members_as_percent_of_their_mean_size": 17.2}, "rev-vdW-DF2 against r²SCAN+rVV10": {"on_each_member's_sign": {"agree": 3, "disagree": 0}, "on_each_pair's_order": {"agree": 3, "disagree": 0}, "mean_difference": 0.0233, "mean_absolute_difference_as_percent_of_the_mean_size": 23.8, "mean_absolute_difference_in_changes_between_members_as_percent_of_their_mean_size": 26.2}, "RPBE against r²SCAN+rVV10": {"on_each_member's_sign": {"agree": 2, "disagree": 1}, "on_each_pair's_order": {"agree": 1, "disagree": 2}, "mean_difference": 0.0167, "mean_absolute_difference_as_percent_of_the_mean_size": 93.4, "mean_absolute_difference_in_changes_between_members_as_percent_of_their_mean_size": 108.2}}}]}